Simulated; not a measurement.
{"what": "The passage of one Ne atom from the gas through monolayer 1H-WS₂ with no defect.", "series": ["Gases through monolayer 1H-WS₂ with no defect (the gas changes)", "Ne through openings in monolayer 1H-WS₂ (the opening changes)", "Ne through sheets with no defect (the sheet changes)"], "method": "Plane-wave PAW DFT in VASP 6.6.1, with Gaussian smearing of 0.01 eV, and a correction of the energy for the cell's dipole. Structures, and every value that names no other method, are from r²SCAN+rVV10 on Γ alone, at its own lattice constant. Structures, paths and vibrations are on quicker settings (450 eV, coarser grids and softer datasets), and the values under energies are single points at 500 eV. At each minimum and top the next lower total moment was tried too. So was the next higher, if the free guest and the empty sheet have that much, if moments were opposed, or if the gap for turning a spin was under 1.2 eV. Where a low-lying state had two or more unpaired electrons on separate atoms, one start with those opposed was tried as well. The values of HSE06+D3(BJ), rev-vdW-DF2, RPBE+D3(0) are single points at those structures, from r²SCAN+rVV10's lowest spin state and any of another total within 0.4 eV, and not their own minima or saddles. D3 is added by the library dftd3, with no three-body term. Each value under energies includes the change that r²SCAN+rVV10 gave on a shifted 2×2 k-mesh. The periodic cell is neutral, with one guest, and the sheet free-standing, with no substrate or field. Spin is collinear, with no spin–orbit coupling. Energies are static, with no zero-point or thermal terms, except where they say so.", "search": "The learned potential PET-MAD-S 1.6 proposed the structures. It relaxed the gas from 36 random places and turns within the sheet, each at a fixed height and within 2.0 Å of the cell's middle, and from ten above it. From 5 of the lowest of those in which the gas and the sheet stayed whole, it pulled the gas out to both sides, which gave 5 whole ways through. r²SCAN+rVV10 followed the lowest from end to end, by our own optimiser: each image was relaxed across the path, with a spring to its proposed place, and the saddles of any highest humps were then converged with no spring. A saddle's order was tested only in the gas's own vibrations. Minima were relaxed in r²SCAN+rVV10 with every atom free and the cell fixed. No way was tried on which the gas comes out in pieces or changes atoms with the sheet, and reactions weren't searched for, so a lower route or minimum may exist.", "lab_check": "This kind missed four of its five marks against measurements, in r²SCAN+rVV10, one of them only for want of two rates. The barriers out of bilayer silica's cage for Ar, Kr and Xe are 1% under, 11% over and 22% over those that we infer from release temperatures on Ru (Zhong et al., Adv. Funct. Mater. 29, 1806583), so their rise from Ar to Xe is 57% too steep. Ten wells on graphene are 19% deeper in all than values scaled from graphite's, and neon's twice as deep. Three wells' heights are within 4%. Of twelve measured limits on rates through perfect sheets, ten are met, and for two we have no rate. We found no measured barrier for a known vacancy, boundary or hole, so those are unchecked.", "known_errors": "The search can miss a lower path or minimum. Eight random cases were searched again, harder and from another seed: seven gave the same within 2 meV, and one a top 16% higher. In cells 1.8 times as large, three cases on graphene and h-BN had tops and wells within 7%. The other functionals are at the main one's lattice constant, so part of their spread is strain. In graphene and h-BN, RPBE gains about 0.8 eV for each Å by which the sheet's bonds lengthen in all, which can be most of a low barrier, and rev-vdW-DF2 a third of that. On the chalcogenides that turns the relaxations' noise into up to 0.01 eV, or all of helium's well. ", "definitions": "Energies count from the free, relaxed gas and the empty sheet, unless they say otherwise. The path runs from above the sheet to below it. A height is that of the gas's centre of mass over the sheet's middle plane, as that lies about the opening. A well is a minimum in which the gas is whole, and none of its atoms lies within 1.2 times their covalent radii's sum of one of the sheet's. A minimum that fails that test counts as bonded, but for a noble gas's. The energy that is simply called the well's is that of the lowest before the path's first hump, or where the faces are alike, of any deeper one after its last, whose mirror image would come first. One within the opening is any between the first and last humps, and can lie outside the sheet. The contacts are the shortest, and the tightest for the atoms' covalent radii, and needn't be whole shells. An element's widening is the mean move, away from the gas and within the sheet's plane, of its atom that is nearest to the gas and any up to 0.3 Å further.", "empty_sheet": {"cell": "W27S54", "lattice_constant_A": 3.175, "faces_are_alike": true, "widest_straight_channel_radius_to_the_nuclei_A": 1.83, "cell_moment_muB": 0, "gap_between_the_cells_levels_at_Γ_eV": {"r²SCAN+rVV10": 1.95, "HSE06+D3(BJ)": 2.32}}, "free_gas": {"moment_muB": 0}, "energies": {"top_over_the_free_gas_eV": {"r²SCAN+rVV10": 8.91, "HSE06+D3(BJ)": 9.34, "rev-vdW-DF2": 8.85, "RPBE+D3(0)": 9.41}, "well_over_the_free_gas_eV": {"r²SCAN+rVV10": -0.054, "HSE06+D3(BJ)": -0.038, "rev-vdW-DF2": -0.046, "RPBE+D3(0)": -0.053}, "well_within_the_opening_over_the_free_gas_eV": {"r²SCAN+rVV10": 8.85, "HSE06+D3(BJ)": 9.33, "rev-vdW-DF2": 8.82, "RPBE+D3(0)": 9.39}, "top_over_the_well_eV": {"r²SCAN+rVV10": 8.96, "HSE06+D3(BJ)": 9.37, "rev-vdW-DF2": 8.89, "RPBE+D3(0)": 9.46}, "top_over_the_well_within_the_opening_eV": {"r²SCAN+rVV10": 0.062, "HSE06+D3(BJ)": 0.004, "rev-vdW-DF2": 0.025, "RPBE+D3(0)": 0.02}}, "agreement": {"top_over_the_free_gas": "The 4 functionals span 0.56 eV (6% of r²SCAN+rVV10's value), and agree on the sign.", "well_over_the_free_gas": "The 4 functionals span 0.016 eV (30% of r²SCAN+rVV10's value), and agree on the sign."}, "the_gas's_vibrations_per_cm": {"about": "Harmonic, with the sheet held still, and negative where imaginary. Those under about 100 are within the noise.", "at_the_top": [483, 494], "along_the_path": 202}, "what_zero_point_energy_would_add_to_the_top_eV": 0.061, "rates": {"about": "Passages a second through one opening, from the gas at 1 bar, by harmonic transition-state theory with no tunnelling: the prefactor times exp(−top/kT). The prefactor has the ideal gas's free energy, and its vibrations and zero-point energy, free and at the top, with the sheet held still and soft or imaginary modes taken as at least 50 cm⁻¹. It counts one saddle, however many alike there are, and assumes that the opening is empty, so it's rough, by a factor of ten or more. A method whose rate would exceed that at which the gas arrives at the channel is left out.", "at_25_C": {"the_gas's_entropy_J_per_mol_K": 146, "log10_of_arrivals_per_s": 8.6, "log10_of_the_prefactor_per_s": 5.3, "log10_of_the_rate_per_s": {"r²SCAN+rVV10": -145.3, "HSE06+D3(BJ)": -152.6, "rev-vdW-DF2": -144.3, "RPBE+D3(0)": -153.8}, "spread_in_decades": 9.5}, "at_400_C": {"the_gas's_entropy_J_per_mol_K": 163, "log10_of_arrivals_per_s": 8.4, "log10_of_the_prefactor_per_s": 5.6, "log10_of_the_rate_per_s": {"r²SCAN+rVV10": -61.1, "HSE06+D3(BJ)": -64.3, "rev-vdW-DF2": -60.6, "RPBE+D3(0)": -64.8}, "spread_in_decades": 4.2}}, "well_before_the_top": {"height_A": 4.51, "closest_contacts_A": ["Ne to S 3.47", "Ne to S 3.47", "Ne to S 3.48"], "bader_charge_e": -0.01, "largest_move_of_a_sheet_atom_A": 0.0, "cell_moment_muB": 0, "gap_between_the_cells_levels_at_Γ_eV": {"r²SCAN+rVV10": 1.95, "HSE06+D3(BJ)": 2.32}}, "well_within_the_opening": {"height_A": 0.0, "closest_contacts_A": ["Ne to W 2.12", "Ne to W 2.12", "Ne to W 2.12"], "bader_charge_e": -0.11, "widening_A": {"W": 0.29}, "largest_move_of_a_sheet_atom_A": 0.29, "cell_moment_muB": 0, "gap_between_the_cells_levels_at_Γ_eV": {"r²SCAN+rVV10": 1.04, "HSE06+D3(BJ)": 1.36}}, "top_of_the_path": {"height_A": -0.65, "closest_contacts_A": ["Ne to W 2.17", "Ne to W 2.18", "Ne to W 2.18"], "bader_charge_e": -0.12, "widening_A": {"W": 0.26}, "largest_move_of_a_sheet_atom_A": 0.31, "cell_moment_muB": 0, "gap_between_the_cells_levels_at_Γ_eV": {"r²SCAN+rVV10": 1.04, "HSE06+D3(BJ)": 1.38}, "energy_of_deforming_the_sheet_alone_eV": 2.83}, "path": {"about": "In r²SCAN+rVV10 on the quicker settings and the coarser mesh, with the smearing's entropy. Here energies count from the first image, in which the gas is already near the sheet, at about -0.05 eV from the free gas. The images include the saddles that were climbed. The others are only roughly relaxed, on springs, and can lie a few per cent over those. Of two humps that mirror each other only one was climbed. ", "images_height_A": [4.56, 4.02, 3.51, 2.99, 2.47, 1.96, 1.45, 0.96, 0.48, 0.0, -0.65, -0.97, -1.45, -1.96, -2.47, -2.99, -3.51, -4.02, -4.56], "images_eV": [0.0, 0.03, 0.27, 1.0, 2.5, 4.77, 7.23, 8.63, 8.79, 8.71, 8.81, 8.62, 7.21, 4.75, 2.49, 1.0, 0.26, 0.03, 0.0], "saddles": [{"height_A": -0.65, "eV": 8.81}]}, "structures": {"about": "Cartesian positions in Å, from r²SCAN+rVV10, of the guest and then of 24 of the sheet's atoms about its way.", "cell": [[14.286, 8.248, 0.0], [-14.286, 8.248, 0.0], [0.0, 0.0, 17.0]], "empty": ["W 0.00 1.83 0.00", "S 1.59 0.92 1.56", "S 1.59 0.92 -1.56", "W -3.17 -3.67 0.00", "S -1.59 -4.58 1.56", "S -1.59 -4.58 -1.56", "W 0.00 -3.67 0.00", "S 1.59 -4.58 1.56", "S 1.59 -4.58 -1.56", "W -1.59 -0.92 0.00", "S 0.00 -1.83 1.56", "S 0.00 -1.83 -1.56", "W 3.17 -3.67 0.00", "W 1.59 -0.92 0.00", "S 3.17 -1.83 1.56", "S 3.17 -1.83 -1.56", "W -4.76 -0.92 0.00", "S -3.17 -1.83 1.56", "S -3.17 -1.83 -1.56", "S -4.76 0.92 1.56", "S -4.76 0.92 -1.56", "W -3.17 1.83 0.00", "S -1.59 0.92 1.56", "S -1.59 0.92 -1.56"], "well_before_the_top": ["Ne -1.59 -2.75 4.51", "W 0.00 1.83 0.00", "S 1.59 0.92 1.56", "S 1.59 0.92 -1.56", "W -3.17 -3.67 0.00", "S -1.59 -4.58 1.56", "S -1.59 -4.58 -1.56", "W 0.00 -3.67 0.00", "S 1.59 -4.58 1.56", "S 1.59 -4.58 -1.56", "W -1.59 -0.92 0.00", "S 0.00 -1.83 1.56", "S 0.00 -1.83 -1.56", "W 3.17 -3.67 0.00", "W 1.59 -0.92 0.00", "S 3.17 -1.83 1.56", "S 3.17 -1.83 -1.56", "W -4.76 -0.92 0.00", "S -3.18 -1.83 1.56", "S -3.17 -1.83 -1.56", "S -4.76 0.92 1.56", "S -4.76 0.92 -1.56", "W -3.17 1.83 0.00", "S -1.59 0.92 1.56", "S -1.59 0.92 -1.56"], "well_within_the_opening": ["Ne -1.59 -2.75 0.00", "W 0.00 1.89 0.00", "S 1.59 0.94 1.56", "S 1.59 0.94 -1.56", "W -3.42 -3.81 0.00", "S -1.59 -4.68 1.55", "S -1.59 -4.68 -1.55", "W 0.25 -3.81 0.00", "S 1.72 -4.66 1.61", "S 1.71 -4.66 -1.61", "W -1.59 -0.63 0.00", "S 0.08 -1.79 1.55", "S 0.08 -1.79 -1.55", "W 3.23 -3.70 0.00", "W 1.64 -0.89 0.00", "S 3.20 -1.84 1.56", "S 3.20 -1.84 -1.56", "W -4.82 -0.89 0.00", "S -3.26 -1.78 1.55", "S -3.26 -1.79 -1.55", "S -4.77 0.94 1.56", "S -4.77 0.94 -1.56", "W -3.17 1.89 0.00", "S -1.59 1.06 1.61", "S -1.59 1.06 -1.61"], "top_of_the_path": ["Ne -1.59 -2.75 -0.71", "W 0.00 1.89 -0.01", "S 1.57 0.92 1.57", "S 1.63 0.98 -1.55", "W -3.40 -3.80 -0.13", "S -1.59 -4.57 1.37", "S -1.59 -4.85 -1.71", "W 0.23 -3.80 -0.12", "S 1.64 -4.62 1.55", "S 1.76 -4.68 -1.66", "W -1.59 -0.65 -0.12", "S -0.01 -1.84 1.38", "S 0.23 -1.70 -1.71", "W 3.22 -3.70 -0.01", "W 1.66 -0.87 -0.03", "S 3.17 -1.85 1.57", "S 3.25 -1.83 -1.55", "W -4.83 -0.88 -0.03", "S -3.16 -1.84 1.37", "S -3.41 -1.70 -1.71", "S -4.75 0.92 1.56", "S -4.80 0.98 -1.56", "W -3.17 1.89 -0.01", "S -1.59 0.98 1.55", "S -1.59 1.11 -1.66"]}, "run_times": ["r²SCAN+rVV10 relaxations of the perfect sheet's unit in VASP, at eight lattice constants (3 atoms): 508 s on 32 vCPUs (AMD EPYC).", "r²SCAN+rVV10 relaxation in VASP, with any trials of other spin states, 5 runs (81 to 82 atoms): 286 to 861 s each on 32 vCPUs (AMD EPYC, Intel Xeon).", "a search for resting places and paths, by the learned potential PET-MAD-S 1.6 (82 atoms): 545 s on 8 vCPUs (AMD EPYC).", "r²SCAN+rVV10 relaxation of one image across its path, in VASP, 19 runs (82 atoms): 515 to 1,193 s each on 16 vCPUs (AMD EPYC, Intel Xeon).", "r²SCAN+rVV10 search for a saddle in VASP, with the guest's vibrations and any trials of other spin states there (82 atoms): 1,941 s on 32 vCPUs (AMD EPYC).", "single points in VASP, with any trials of other spin states, by r²SCAN+rVV10, rev-vdW-DF2, RPBE+D3(0), 4 runs (81 to 82 atoms): 3,290 to 8,860 s each on 16 vCPUs (AMD EPYC, Intel Xeon).", "single points in VASP, with any trials of other spin states, by r²SCAN+rVV10, HSE06+D3(BJ), 4 runs (81 to 82 atoms): 1,791 to 3,448 s each on 32 vCPUs (AMD EPYC, Intel Xeon).", "single points in VASP, with any trials of other spin states, by r²SCAN+rVV10 (81 atoms): 658 s on 16 vCPUs (AMD EPYC).", "single points in VASP, with any trials of other spin states, by r²SCAN+rVV10, rev-vdW-DF2, RPBE+D3(0) (1 atoms): 306 s on 8 vCPUs (AMD EPYC).", "single points in VASP, with any trials of other spin states, by r²SCAN+rVV10, HSE06+D3(BJ) (1 atoms): 208 s on 8 vCPUs (AMD EPYC).", "single points in VASP, with any trials of other spin states, by r²SCAN+rVV10 (1 atoms): 58 s on 8 vCPUs (AMD EPYC)."]}